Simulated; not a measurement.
{"formula": "Sb2Te3", "space_group": "R-3m", "property": "thermal expansion", "method": {"name": "the quasi-harmonic approximation to first order (Grüneisen's relation), by finite displacements in r²SCAN+rVV10", "program": "The DFT code for the forces and stresses, with our own scripts for the phonons and their sums", "known_error": "In our test of r²SCAN+rVV10 on four simple layered crystals, none of them a halide, a metal or a magnet, the mean coefficient was up to 15% from the measured one, and an axis's up to a third."}, "notes": ["The phonons are frozen waves at the 8 distinct wavevectors of a superlattice 17.1 Å across, in supercells of up to 20 atoms, with the crystal pulled and pushed by up to 0.8%. The modes that bend and part the layers lie in a small part of the zone, so our own scripts interpolate the force constants to a dense mesh, leaving out the long-range field of any polar mode.", "The modes and the stiffness are kept as at 0 K, so above 300 K a real crystal's coefficient usually rises further than these do.", "The full quasi-harmonic approximation, which lets the crystal soften as it swells, is no surer than the first order. Here the full approximation takes each frequency as a straight line in the strain. In our test on seven cubic crystals, a fifth to a third of its rise over the first-order value came from that simplification.", "The listed modes are at the volume of 0 K, and their Grüneisen parameters are for pressure from all sides. A single mode's is less sure than a group's, above all at a low frequency.", "Left out are defects, melting and other changes of phase, and any anharmonicity beyond the modes' shift with strain.", "A mean coefficient is over the directions, and at one temperature unless a range is named. The bulk moduli are Reuss's bound. Those at 0 and 300 K are the static lattice's at those temperatures' volumes, so they have only the softening that comes from swelling. The modes are grouped by frequency, and their Grüneisen parameters are weighted by heat capacity. Those, the thermal pressures and any compliances are at the volume of 0 K with zero-point motion, and the mean coefficient is the thermal pressure over three times the modulus there.", "Wavevectors q are in the reciprocal axes of the conventional cell.", "The values leave out spin–orbit coupling.", "The remaining notes are on the crystal's structure and ground state.", "The ground state's two gaps alone don't show whether spin–orbit coupling has inverted the bands.", "Without spin–orbit coupling, a narrow gap in r²SCAN+rVV10 of a compound of Sb, Te, Hg or Tl can be too wide as well as too narrow.", "With spin–orbit coupling a gap in r²SCAN+rVV10 is usually too narrow, unless the bands are inverted, so it needn't be nearer the real one than the gap without."], "caution": "Some of these results are doubtful; see the notes after them.", "structure": {"cell": {"a": 4.284, "c": 30.999}, "sites": [["Sb", "6c", 0, 0, 0.3971], ["Te", "3a", 0, 0, 0], ["Te", "6c", 0, 0, 0.2148]], "relaxed_in": "r²SCAN+rVV10", "starting_structure": "a measured one from the Crystallography Open Database"}, "values": {"mean_linear_expansion_at_300_K_1e-6_per_K": 15.2, "expansion_by_axis_at_300_K_1e-6_per_K": {"a": 15.1, "b": 15.1, "c": 15.4}, "thermal_pressure_by_axis_at_300_K_MPa_per_K": {"a": 1.7, "b": 1.7, "c": 1.1}, "compliances_at_0_K_per_TPa": {"S11 + S12": 13.4, "S13": -7.6, "S33": 39.1}, "mean_linear_expansion_by_temperature_1e-6_per_K": {"100 K": 13.8, "200 K": 15.0, "300 K": 15.2, "400 K": 15.3, "500 K": 15.3, "700 K": 15.3, "1000 K": 15.2, "1300 K": null}, "mean_linear_expansion_from_300_to_1000_K_1e-6_per_K": 15.3, "fully_quasi_harmonic_expansion_at_300_K_1e-6_per_K": 17.7, "electrons_part_of_expansion_1e-6_per_K": -0.1, "mean_gruneisen_parameter_at_300_K": 1.04, "mean_frequency_by_third_of_the_modes_cm-1": {"lowest": 51, "middle": 86, "highest": 125}, "gruneisen_parameter_by_third_of_the_modes": {"lowest": 1.0, "middle": 1.6, "highest": 0.6}, "part_of_mean_expansion_by_third_of_the_modes_1e-6_per_K": {"lowest": 5.1, "middle": 7.6, "highest": 2.7}, "thermal_pressure_at_300_K_MPa_per_K": 1.3, "zero_point_swelling_percent_of_volume": 0.26, "volume_at_300_K_Å3_per_atom": 33.31, "density_at_300_K_g_per_cm3": 6.24, "static_bulk_modulus_GPa": 29, "bulk_modulus_at_0_K_GPa": 28, "bulk_modulus_at_300_K_GPa": 25, "heat_capacity_at_constant_pressure_at_300_K_J_per_K_mol_atoms": 24.9, "specific_heat_at_300_K_J_per_g_K": 0.199, "calculated_wavevectors": [{"at": "Γ", "modes_as_cm-1_and_gruneisen_parameter": [[47, 1.5], [47, 1.5], [63, 1.7], [63, 1.7], [69, 1.6], [102, 0.4], [102, 0.4], [112, 0.3], [113, 0.7], [113, 0.7], [154, 0.0], [172, 0.26]]}, {"at": "q = (0, 0, 3/2)", "modes_as_cm-1_and_gruneisen_parameter": [[16, 6.7], [16, 6.7], [25, 7.8], [45, 0.7], [45, 0.7], [63, 0.5], [85, 3.7], [85, 3.7], [104, 0.6], [104, 0.6], [110, 0.5], [110, 0.5], [117, 0.6], [167, 0.6], [173, 0.38]]}, {"at": "q = (0, 1/4, 1/2)", "modes_as_cm-1_and_gruneisen_parameter": [[34, 0.0], [34, 0.5], [44, 0.2], [53, 1.1], [61, 3.2], [68, 1.2], [78, 2.9], [79, 1.8], [97, 0.6], [99, 0.8], [108, 0.8], [112, 0.5], [131, 0.4], [145, 0.4], [153, 0.3]]}, {"at": "q = (1/4, 0, 1)", "modes_as_cm-1_and_gruneisen_parameter": [[35, 0.7], [37, 1.5], [45, 1.1], [51, 1.0], [65, 1.1], [67, 1.0], [75, 3.0], [76, 2.7], [100, 0.8], [100, 0.9], [107, 0.8], [114, 0.6], [131, 0.4], [144, 0.4], [154, 0.3]]}, {"at": "q = (1/2, 0, 1/2)", "modes_as_cm-1_and_gruneisen_parameter": [[33, 1.8], [47, -0.1], [64, 1.2], [65, 1.1], [69, 0.8], [73, 3.0], [76, 0.3], [83, 2.6], [101, 0.5], [102, 1.4], [104, 0.8], [105, 1.1], [109, 0.8], [131, 0.4], [156, 0.3]]}, {"at": "q = (0, 1/2, 1)", "modes_as_cm-1_and_gruneisen_parameter": [[35, 2.9], [50, 0.7], [60, 0.5], [61, 0.2], [68, 0.3], [79, 2.6], [81, 3.2], [82, 0.9], [95, 0.8], [102, 0.7], [103, 0.6], [106, 1.2], [110, 0.8], [134, 0.6], [156, 0.3]]}, {"at": "q = (1/4, 1/4, 0)", "modes_as_cm-1_and_gruneisen_parameter": [[42, 1.4], [47, 0.0], [61, 3.5], [65, 0.5], [70, 1.4], [72, 1.5], [77, 0.8], [79, 2.7], [96, 0.9], [105, 0.7], [107, 0.5], [108, 0.9], [124, 0.7], [129, 0.5], [139, 0.4]]}, {"at": "q = (1/4, 1/4, 3/2)", "modes_as_cm-1_and_gruneisen_parameter": [[42, 1.8], [48, 1.1], [64, 1.1], [65, 0.6], [68, 0.9], [70, 3.4], [72, 0.6], [83, 2.4], [97, 1.3], [106, 0.8], [106, 0.5], [109, 0.8], [122, 0.5], [133, 0.6], [139, 0.4]]}]}, "measured": ["The measured bulk modulus is 40 GPa, from an equation of state (quoted by Sun et al., arXiv:2611.26010, 2026).", "The measured heat capacity is about 25 J/(K·mol of atoms), near 300 K, by relaxation calorimetry (Dutta et al., arXiv:1207.0073, 2012).", "The measured Grüneisen parameter is 1.7, at 295 K, from expansion, compressibility and heat capacity, on a powder (Bessas et al., Physical Review B, 2012).", "Measured: Grüneisen parameter 2.3 (270 K).", "Measured: bulk modulus 30.2 GPa (powder, high-pressure X-ray diffraction).", "Measured: bulk modulus 40 GPa (equation of state with B' = 4.0).", "Measured: bulk modulus 36.1 GPa (alpha, rhombohedral, powder, equation of state from earlier experiments).", "Measured: density 6.44 g/cm³ (298 K).", "Measured: density 6.5 g/cm³ (300 K).", "Measured: density 6.5 g/cm³ (rhombohedral).", "Measured: heat capacity 128.7 J/(mol K) (298.15 K).", "Measured: heat capacity 128.8 J/(mol K) (298 K).", "Measured: volume 31.97 Å³/atom (302 K, diffraction)."], "ground_state": {"method": "r²SCAN+rVV10", "program": "dft", "energy_above_hull_meV_per_atom": 0, "magnetic_order": "none"}, "notes_on_the_results": {"notes": ["As a check, a set that samples the zone more coarsely (the 4 distinct wavevectors of a superlattice 8.6 Å across, in supercells of up to 10 atoms) gives a mean coefficient of 14.8 × 10⁻⁶/K and a mean Grüneisen parameter of 1.01. Along an axis the two sets' coefficients differ by up to 0.5 × 10⁻⁶/K.", "By 1300 K its length along an axis has changed by over 1.7%, beyond which this first-order theory isn't trusted. At face value, and if the crystal stays solid, its mean coefficient is 15.1 × 10⁻⁶/K at 1300 K, which isn't counted as a result.", "In the coarser set of wavevectors, the Grüneisen parameters of the groups of modes differ by up to 0.40, and their mean frequencies by up to 5%.", "Modes with a negative Grüneisen parameter cancel 1% of what the rest adds to the mean coefficient. In the coarser set that share is 0%.", "In DFT the crystal has no imaginary mode at the wavevectors that were calculated for these numbers, at the volume that it has at rest. The electrons are smeared by 0.25 eV, which can hide an instability that comes from states near the Fermi level. The crystal is stable throughout the zone in the learned potentials PET-OMAD, PET-MAD and PET-OMat, on structures that the potentials relaxed and DFT didn't.", "A separate calculation of its harmonic spectrum, by frozen waves, found no imaginary mode at its own wavevectors.", "The remaining notes are on the crystal's structure and ground state.", "Learned potentials relaxed some other structures of this formula and put them higher, and DFT didn't calculate them, so one may still be lower."]}, "run_times": {"this_property": ["The learned potential PET-OMAD, relaxation, and quasi-harmonic phonons in supercells (5-atom unit cell): 67 s on 4 vCPUs (AMD EPYC).", "The learned potential PET-MAD, relaxation, and quasi-harmonic phonons in supercells (5-atom unit cell): 86 s on 4 vCPUs (AMD EPYC).", "The learned potential PET-OMat, relaxation, and quasi-harmonic phonons in supercells (5-atom unit cell): 67 s on 4 vCPUs (AMD EPYC).", "r²SCAN+rVV10 single point, 38 runs (5 atoms): from 13 s (675 k-points) to 27 s (192 k-points) on 4 vCPUs (AMD EPYC), summing to 12 min.", "r²SCAN+rVV10 single point, 180 runs: from 8 s (10 atoms, 96 k-points) to 32 s (20 atoms, 48 k-points) on 16 vCPUs (AMD EPYC), summing to 56 min.", "Together these used 16 vCPU-hours."]}}